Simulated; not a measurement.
{"formula": "CaCuN", "space_group": "P4_2/mmc", "property": "electronic permittivity and Born charges", "method": {"name": "HSE06 perturbation theory, with the ions held, on the structure from r²SCAN", "program": "dft", "known_error": "In our tests of HSE06 on 19 crystals without moments, the electronic permittivity was typically 2% from the measured one, and at worst 35% too low."}, "notes": ["The indices and the reflectance, at normal incidence, hold well below the gap and above the vibrations, and the polarisability is by Clausius and Mossotti's relation. A single permittivity is a mean over directions, and the single index and the reflectance follow from the mean electronic permittivity. The principal indices are listed lowest first, and the birefringence is their spread.", "Tensors have x along a and y in the plane of a and b, and a Born tensor is that of the atom at its site's listed position, with a row for each direction of the field.", "The structure's stability wasn't tested in HSE06."], "caution": "Some of these results are doubtful; see the notes after them.", "structure": {"cell": {"a": 3.667, "c": 6.755}, "sites": [["Ca", "2e", 0, 0, 0.25], ["Cu", "2b", 0.5, 0.5, 0], ["N", "2c", 0, 0.5, 0]], "relaxed_in": "r²SCAN", "starting_structure": "a calculated one from the Alexandria database"}, "values": {"electronic_permittivity": 7.17, "refractive_index": 2.68, "principal_refractive_indices": [2.504, 2.761, 2.761], "birefringence": 0.257, "reflectance_below_the_gap": 0.208, "electronic_polarisability_Å3_per_formula_unit": 7.3, "electronic_permittivity_tensor": [[7.62, 0, 0], [0, 7.62, 0], [0, 0, 6.27]], "born_charges_e": [{"site": "Ca", "mean": 2.34, "tensor": [[2.27, 0, 0], [0, 2.27, 0], [0, 0, 2.48]]}, {"site": "Cu", "mean": 0.28, "tensor": [[2.21, 0, 0], [0, -0.79, 0], [0, 0, -0.57]]}, {"site": "N", "mean": -2.62, "tensor": [[-4.31, 0, 0], [0, -1.65, 0], [0, 0, -1.91]]}]}, "ground_state": {"method": "r²SCAN", "program": "dft", "energy_above_hull_meV_per_atom": 0, "magnetic_order": "none"}, "notes_on_the_results": {"notes": ["Where the gap without exact exchange is narrow or closed, as it is here, HSE06's electronic permittivity can be far off.", "The remaining notes are on the crystal's structure and ground state.", "In r²SCAN, a gap as narrow as this crystal's is often half the real one, or less."]}, "run_times": {"this_property": ["HSE06 single point (6 atoms, 100 k-points): 9 s on 16 vCPUs (AMD EPYC).", "HSE06 DFPT permittivity and Born charges with their ground state (6 atoms, 100 k-points, further k-points of its own for the field's response): 81 s on 16 vCPUs (AMD EPYC).", "Together these used 24 vCPU-minutes."]}}